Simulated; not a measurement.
{"formula": "SrPdAs", "space_group": "I4_1md", "property": "plasma frequency and Fermi velocity", "method": {"name": "r²SCAN", "program": "The DFT code and BoltzTraP2 26.3.1", "known_error": "In our tests on 28 metals, its plasma frequencies missed the measured ones by 13% in the median and were mostly too high, most of all in the magnets Fe and FeSn, at 1.7 and 2.6 times the measured."}, "notes": ["BoltzTraP2 interpolated the bands from 330 irreducible k-points. The sums over the Fermi surface are at 300 K, without spin–orbit coupling. The plasma frequency is Drude's, unscreened. All electrons are taken to have one mean free path λ, which isn't calculated. Correlations that make electrons heavier are left out."], "values": {"plasma_frequency_eV": 3.69, "rms_fermi_velocity_1e5_m_per_s": 5.59, "resistivity_times_mean_free_path_1e-16_ohm_m2": 20.4, "lowest_plasma_frequency_eV": 3.3, "highest_plasma_frequency_eV": 3.88, "resistivity_times_mean_free_path_along_best_axis_1e-16_ohm_m2": 18.2, "resistivity_times_mean_free_path_along_worst_axis_1e-16_ohm_m2": 27.3}, "structure": {"cell": {"a": 4.328, "c": 14.995}, "sites": [["Sr", "4a", 0, 0, 0], ["Pd", "4a", 0, 0, 0.4162], ["As", "4a", 0, 0, 0.5825]], "relaxed_in": "r²SCAN", "starting_structure": "a calculated one from the Alexandria database"}, "ground_state": {"method": "r²SCAN", "program": "dft", "energy_above_hull_meV_per_atom": 0, "magnetic_order": "none"}, "notes_on_the_results": {"notes": ["The plasma frequency is 3.88 eV in the ab plane and 3.30 along c, with a root mean square of 3.69. On their own k-mesh, these sums have 0.39 states per eV and atom at the Fermi level.", "The resistivity times λ is 18.2 × 10⁻¹⁶ Ω m² in the ab plane and 27.3 along c, with a harmonic mean of 20.4."]}, "run_times": {"this_property": ["r²SCAN single point with band energies, 2 runs (6 atoms, 400 k-points): 27 s (bands at 60 k-points) and 63 s (bands at 161 k-points) on 4 vCPUs (Intel Xeon).", "r²SCAN single point with band energies, 3 runs (6 atoms, 400 k-points): from 20 s to 42 s (both of those: bands at 320 k-points) on 16 vCPUs (Intel Xeon), summing to 87 s.", "BoltzTraP2, band interpolation and Boltzmann transport, 3 runs (6 atoms, 3 bands): from 4 s (60 irreducible k-points) to 5 s (161 irreducible k-points) on 4 vCPUs (AMD EPYC), summing to 13 s.", "Together these used 30 vCPU-minutes."]}}